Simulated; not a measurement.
{"subject": "Segregation of Ag in place of Si to the (011) twin boundary of NiSi (MnP type)", "series": ["Guests in place of Si at the (011) twin boundary of NiSi (MnP type), in which the guest changes", "Ag in place of Si at the grain boundaries of NiSi (MnP type), in which the boundary changes"], "method": "Plane-wave PAW r²SCAN, at a cutoff of 480 eV, with no spin–orbit coupling, zero-point energy or entropy. The periodic cell has 160 sites and one guest for every 0.66 nm² of the boundary, 8.3 Å from its images. Its size is fixed, and its second boundary, whose atoms are held, is 14.4 Å away. The learned potential PET-MAD proposed forms at the boundary from 28 starts. r²SCAN relaxed 3 of those forms, mostly the likeliest to be lowest. The perfect crystal, in a cell of 96 sites, was searched likewise. Throughout, the perfect crystal included, the guest replaces one Si atom. It may prefer another sort of site, which isn't compared here. A guest beside a vacancy wasn't tried, and a large one may lie lower there. Relaxations ran to 0.015 eV/Å, looser than the program's default, on 6 k-points with a Gaussian smearing of 0.25 eV. Each energy is a single point on 31 k-points, at a smearing of 0.15 eV, with a search for lower electronic states, extrapolated to no smearing. In those the program solves a few k-points and interpolates to the rest, which isn't its default, and the search's trials take a coarser mesh. The other cells' meshes are about as dense. The other methods are such single points on r²SCAN's lowest structures, scaled to their own volume of NiSi: PBEsol (360 eV, lengths × 0.9978) and RPBE (360 eV, lengths × 1.0162). Neighbours are an element's atoms up to 1.25 times as far as its nearest. A segregation energy is a form's energy less that of the guest's lowest form in the perfect crystal, so a negative one means that the boundary binds it. Whether the guest would dissolve or precipitate isn't tested.", "known_errors": "In our tests on 6 cases in conducting compounds, twice the area moved the lowest segregation energy by 0.03 eV on average (3% of the mean size, and at most 0.05 eV), and the change in the work of separation by 0.02 eV on average (2% of the mean size, and at most 0.03 eV). Harder searches on other potentials found a form over 0.05 eV lower, in the bulk or at the boundary, in 1 of 20 random cases, and on the faces in 1 of 20. The wider cells were of NiAl, RuAl and TiN, the searches were in those, ZrN and TaN, and neither had a silicide or an antisite.", "lab_check": "Too few measurements could be compared to pass or fail our segregation energies in conducting compounds. Against the only one, a loosely measured free energy in NiAl, r²SCAN bound the guest too strongly, by 438% of the measured size.", "clean_boundary": {"method": "r²SCAN", "crystal": "MnP type", "disorientation_deg": 62.13, "energy_J_m2": 0.279, "excess_volume_A": 0.04, "work_of_separation_J_m2": 3.16, "roomiest_hole_radius_A": 1.95, "roomiest_hole_radius_in_the_bulk_A": 1.93, "repeat_in_coincidence_cells": 1, "found_by": "A search of 854 trials on interatomic potentials, ranked by the learned PET-MAD, varied the grains' slide, the boundary's number of atoms and its repeat, at the crystal's composition. r²SCAN relaxed the lowest candidates, and this is the lowest of those that ended soundly, or the simplest that ties with it."}, "in_the_perfect_crystal": [{"form": "in place of Si", "r²SCAN": {"site_without_the_guest": {"neighbours": "6 Ni at a mean 2.34 Å and 4 Si at a mean 2.91 Å", "Voronoi_volume_A3": 12.3}, "guest_to_neighbours_A": {"Ni": [2.49, 2.5, 2.5, 2.52, 2.52, 2.59], "Si": [2.66, 2.66, 2.96, 3.08, 3.19, 3.19]}, "guest_Voronoi_volume_A3": 14.1, "largest_move_of_the_host_A": 0.25, "guest_Bader_charge_e": -0.08}}], "at_the_boundary": [{"form": "in place of Si, 0.9 Å from the plane", "such_places_per_nm2": 12.05, "r²SCAN": {"site_without_the_guest": {"neighbours": "6 Ni at a mean 2.34 Å and 3 Si at a mean 2.78 Å", "Voronoi_volume_A3": 12.4}, "guest_to_neighbours_A": {"Ni": [2.48, 2.5, 2.52, 2.54, 2.54, 2.59], "Si": [2.64, 2.67, 3.1, 3.15, 3.17, 3.26, 3.3]}, "guest_Voronoi_volume_A3": 14.4, "largest_move_of_the_host_A": 0.31, "guest_Bader_charge_e": -0.07, "segregation_energy_eV": 0.07}}, {"form": "in place of Si, 2.0 Å from the plane", "such_places_per_nm2": 12.05, "r²SCAN": {"site_without_the_guest": {"neighbours": "6 Ni at a mean 2.33 Å and 3 Si at a mean 2.82 Å", "Voronoi_volume_A3": 12.2}, "guest_to_neighbours_A": {"Ni": [2.43, 2.43, 2.49, 2.53, 2.6, 2.61], "Si": [2.65, 2.82, 2.89, 3.17, 3.2, 3.26]}, "guest_Voronoi_volume_A3": 14.2, "largest_move_of_the_host_A": 0.29, "guest_Bader_charge_e": -0.07, "segregation_energy_eV": 0.09}}], "lowest_form": {"segregation_energy_eV": {"r²SCAN": 0.07, "PBEsol": 0.09, "RPBE": 0.07}, "agreement": "The methods agree on the sign. In r²SCAN, PBEsol and RPBE the guest prefers the bulk. They span 0.02 eV, or 22% of the largest."}, "cohesion": {"method": "The cell is parted at the weakest cut that was found for the clean boundary (others may be as weak) by 13 Å of vacuum, with a dipole correction, and relaxed. The change in the work of separation is the guest's energy on the faces less that in its lowest form at the boundary (Rice and Wang's measure), so a positive one strengthens it and a negative one embrittles it. This is ideal brittle parting, with no plasticity, and it matters only as far as the guest gathers there. r²SCAN relaxed 2 of the potential's forms on the faces.", "lab_check": "Too few measurements could be compared to pass or fail our changes to cohesion in conducting compounds. r²SCAN had the right sign for 0 of 2 guests that mechanical tests find to strengthen NiAl's boundaries, or for 2 of 2 with the guest left where the cut finds it. No other compound was checked.", "with_the_guest_in_its_lowest_form_on_or_just_under_either_face": {"form": "in place of Si, 0.5 Å beyond the outermost plane of a face that ends in Si", "r²SCAN": {"site_without_the_guest": {"neighbours": "4 Ni at a mean 2.29 Å and 1 Si at a mean 2.49 Å"}, "guest_off_that_site_A": 0.5, "guest_to_neighbours_A": {"Ni": [2.57, 2.64, 2.64, 2.68], "Si": [2.69, 3.22]}, "largest_move_of_the_host_A": 0.16, "guest_Bader_charge_e": 0.07, "change_in_work_function_eV": -0.35, "segregation_energy_eV": -1.05}, "change_in_work_of_separation_eV_per_guest": {"r²SCAN": -1.12, "PBEsol": -1.02, "RPBE": -1.19}, "at_this_coverage": {"r²SCAN": {"J_m2": -0.27, "percent_of_the_clean_work": -8.6}}, "agreement": "The methods agree on the sign. In r²SCAN, PBEsol and RPBE it lowers the work of separation of the boundary. They span 0.17 eV, or 14% of the largest."}, "with_the_guest_left_where_that_cut_finds_it": "the same form"}, "structure": {"about": "The lowest form at the boundary, relaxed in r²SCAN, in Å, from the guest outwards. The boundary is normal to z.", "cell": [[5.111, 6.496, 0.0], [-5.111, 6.496, 0.0], [0.0, 0.0, 28.746]], "atoms": "Ag 0.00 0.00 0.00; Ni 1.71 1.34 1.20; Ni 1.61 -0.29 -1.89; Ni -1.13 0.33 -2.22; Ni 1.67 -1.41 1.31; Ni -1.00 2.01 1.20; Ni -1.03 -2.10 1.11; Si -1.96 -1.53 -0.88; Si -1.80 -0.03 1.97; Si 2.51 1.59 -0.88; Si -2.51 1.69 -0.88; Si -0.07 -1.62 -2.72; Si 0.71 3.18 0.16; Si 0.63 1.62 -2.80; Si 0.74 -3.22 0.15; Si 0.02 -1.50 3.01; Si 0.58 1.73 3.04; Ni -0.91 3.03 -1.61; Si 3.09 -1.55 -0.83; Ni -3.51 1.26 1.08; Ni 1.63 -2.93 -2.00; Ni -3.52 -1.34 1.06; Si 3.33 -0.01 2.05; Ni -0.95 -3.49 -1.56; Ni -3.61 -0.22 -1.63; Ni 1.67 -0.17 3.74; Ni -0.93 0.35 4.15; Ni 1.61 3.55 -1.98; Si 2.46 3.25 2.08; Ni 4.12 0.32 -2.01; Si 2.55 0.06 -3.84; Si 2.49 -3.29 2.08; Si -2.69 0.04 -3.79; Ni -0.93 4.54 1.07; Ni -0.92 -4.60 1.07; Ni -0.96 1.34 -4.58; Ni -1.02 3.06 3.81; Si 5.03 -0.01 0.10; Ni -1.02 -1.32 -4.81; Ni -3.44 -0.19 3.76; Ni 1.55 -1.91 -4.50; Ni -1.01 -3.42 3.76; Si -1.89 -3.23 -3.69; Ni 1.55 -2.88 4.15; Si -1.87 3.27 -3.72; Ni 1.63 1.94 -4.89; Si -1.89 -1.56 4.93; Si 0.63 -4.82 -2.76; Si -0.04 4.88 -2.77; Si 0.66 -0.02 -5.64; Si 0.59 -4.78 3.02; Ni 1.56 3.61 4.19; Si 2.54 1.67 4.92; Si -2.59 1.68 4.92; Si 0.05 4.96 3.04; Si 0.69 0.04 5.85; Ni 4.21 0.35 4.17; Si 3.21 -1.56 4.92; Ni -3.57 -1.94 -4.54; Ni -3.50 1.94 -4.86; Si -0.06 -3.24 -5.63; Si -0.07 3.21 -5.66; Si -0.05 -3.20 5.86; Si -0.05 3.29 5.89; Ni -0.99 1.34 6.67; Ni -0.91 -5.14 -4.56; Si -1.91 1.62 -6.63; Ni 1.63 -1.90 6.67; Ni -1.00 5.16 -4.88; Ni -0.92 -1.31 7.00; Si -4.44 -0.02 -5.66; Si 2.50 -1.64 -6.59; Si -2.60 -1.64 -6.60; Si -4.41 0.04 5.87; Ni 1.56 1.93 7.00; Ni -0.93 -0.33 -7.38; Si 3.23 1.62 -6.62; Ni -3.48 -1.91 6.68; Ni 1.62 0.25 -7.72; Ni -3.55 1.93 7.00; Ni 1.55 2.92 -7.38; Si 2.50 -0.02 7.77; Si -2.60 -0.02 7.78; Ni 1.53 -3.58 -7.38; Ni -1.01 -2.99 -7.73; Ni -3.49 0.24 -7.73; Ni -0.99 -5.16 6.67; Ni 4.18 -0.34 -7.39; Ni -1.01 3.50 -7.73; Si -1.88 3.23 7.78; Si -1.87 -3.27 7.77; Si -0.06 1.55 -8.52; Si 0.67 -1.69 -8.52; Ni -0.92 5.19 7.00; Si -0.04 1.61 8.74; Si 0.68 -1.64 8.74; Ni -1.00 -0.33 9.52; Si -1.90 -0.10 -9.47; Si 0.68 4.79 -8.52; Si -0.06 -4.95 -8.52; Ni 1.56 0.25 9.85; Si 3.21 -0.10 -9.47; Si -0.04 -4.89 8.75; Si 0.68 4.86 8.75; Ni 1.63 2.91 9.51; Si 2.52 3.15 -9.47; Ni 1.63 -3.58 9.52; Si -2.60 3.15 -9.47; Ni -0.92 -3.00 9.85; Ni 4.11 -0.33 9.51; Ni 1.55 1.22 -10.24; Ni -0.93 -2.03 -10.24; Ni -3.55 0.25 9.86; Ni -0.93 3.50 9.86; Ni -1.03 1.77 -10.62; Ni 1.65 -1.48 -10.62; Ni -3.56 1.22 -10.24; Si -1.87 1.55 10.65; Si 2.50 -1.70 10.65; Si -2.61 -1.70 10.65; Ni -0.93 4.47 -10.24; Si 3.24 1.55 10.65; Ni -3.46 -1.48 -10.63; Si 0.02 -0.15 -11.35; Si -0.03 -0.10 11.60; Ni -1.03 -4.73 -10.63; Si 0.60 3.10 -11.35; Si 0.60 -3.40 -11.35; Si 0.66 3.15 11.60; Si 0.66 -3.35 11.60; Ni 1.63 1.22 12.37; Ni -1.00 -2.03 12.37; Si -1.84 -1.68 -12.36; Si 2.46 1.57 -12.36; Si -2.65 1.57 -12.36; Si 3.27 -1.68 -12.36; Ni -3.48 1.22 12.37; Ni -0.91 1.77 12.76; Ni 1.53 -1.48 12.75; Si 0.02 6.35 -11.35; Ni -1.00 4.47 12.37; Si -0.03 6.40 11.60; Ni -3.58 -1.48 12.75; Ni -0.97 0.29 -13.31; Ni 1.59 -0.36 -13.31; Si -1.95 -0.15 13.48; Ni -0.91 -4.73 12.76; Ni -0.97 2.89 -13.31; Ni 1.59 -2.96 -13.31; Ni -3.52 -0.36 -13.31; Ni -0.97 -3.60 -13.31; Si 3.16 -0.15 13.48; Ni 1.59 3.54 -13.31; Ni 4.14 0.29 -13.31; Si -2.54 3.10 13.48; Si 2.57 3.10 13.48; Si -0.09 -1.68 -14.26; Si 0.71 1.57 -14.26; Si -0.09 4.82 -14.26; Si 0.71 -4.93 -14.26"}, "run_times": ["relaxations with the learned potential PET-MAD, which propose the guest's sites, 3 runs (96 to 160 atoms): 124 to 153 s each on 16 vCPUs (AMD EPYC, Intel Xeon).", "r²SCAN relaxation, 7 runs (96 to 160 atoms): 98 to 330 s each on 8 vCPUs (AMD EPYC, AMD EPYC 9755).", "r²SCAN single point, with a search for lower electronic states, in the DFT code, 2 runs (96 atoms): 331 to 336 s each on 8 vCPUs (AMD EPYC).", "PBEsol stresses of the perfect crystal, for its lattice, in the DFT code (8 atoms): 54 s on 16 vCPUs (AMD EPYC).", "PBEsol single point, with a search for lower electronic states, in the DFT code, 2 runs (96 atoms): 165 to 275 s each on 8 vCPUs (AMD EPYC, AMD EPYC 9755).", "RPBE stresses of the perfect crystal, for its lattice, in the DFT code (8 atoms): 49 s on 16 vCPUs (AMD EPYC).", "RPBE single point, with a search for lower electronic states, in the DFT code, 2 runs (96 atoms): 156 to 233 s each on 8 vCPUs (AMD EPYC, AMD EPYC 9755).", "r²SCAN single point, with a search for lower electronic states, in the DFT code, 2 runs (160 atoms): 39 to 70 s each on one H200.", "r²SCAN single point, with a search for lower electronic states, in the DFT code, 3 runs (160 atoms): 50 to 69 s each on one H100.", "PBEsol single point, with a search for lower electronic states, in the DFT code, 2 runs (160 atoms): 21 to 29 s each on one H100.", "PBEsol single point, with a search for lower electronic states, in the DFT code, 2 runs (160 atoms): 21 to 27 s each on one H200.", "RPBE single point, with a search for lower electronic states, in the DFT code, 2 runs (160 atoms): 25 to 35 s each on one H100.", "RPBE single point, with a search for lower electronic states, in the DFT code, 2 runs (160 atoms): 23 to 34 s each on one H200.", "r²SCAN relaxation (160 atoms): 13 s on one H200.", "r²SCAN relaxation, 4 runs (160 atoms): 15 to 21 s each on one H100."]}